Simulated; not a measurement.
{"film": "amorphous Ga–Zn oxide (Ga:Zn = 2:1)", "defect": "one added H", "method": "Plane-wave PAW DFT in VASP 6.6.1, with the potentials In_d, Ga_d_GW, Zn, O and H, at 450 eV, in a periodic amorphous cell of about 72 metal atoms, made self-consistent at the one k-point (¼, ¼, ¼). Each run begins with a rough one in PBEsol, which in a charged cell gives a BRMIX warning, as it starts from neutral atoms. Every run is a single point at a structure that r²SCAN relaxed in our DFT code, in a cell that a learned potential had quenched. A defect's structure is a minimum from a search about one site. It needn't be the lowest there, nor its charge the stable one. The cell has one defect for about 100 O, and a uniform background cancels any charge. Its O are matched to the perfect film's by the least movement, which also names any vacant site, and a distance from the defect is from the nearest of that site and its H. r²SCAN and LAK are meta-GGAs, and HSE06 is a screened hybrid. A quadrupole coupling, as NMR sees it, is C_Q = eQV_zz/h, where V_zz is the largest principal value in size of the electric field gradient at the nucleus, with the atoms at rest and no spin. η is that tensor's asymmetry, from 0 to 1, and near 1 the sign of C_Q means little. Q is 2.85783 for ²H, −25.58 for ¹⁷O, 772 for ¹¹⁵In, 107 for ⁷¹Ga and 122 for ⁶⁷Zn, in mb (Pyykkö, Mol. Phys. 116, 1328, 2018), the last good to 8%. The cores are frozen, so their polarisation is left out. The atoms described are any H, any hydroxyl's O, the nearest metal to any H on metal and, where electrons are trapped, the nearby metal or pair of metals whose spheres gain most s electrons in r²SCAN. Beside an H, those must also match the metals that hold the electrons in our DFT code. If that leaves no O or no metal, the most changed one is added, which is that within 4 Å whose 1s level the defect moves most, up or down. In, Ga and Zn count as bonded to O within 2.65, 2.35 and 2.5 Å, and to H within 2.45, 2.2 and 2.25, and H to O within 1.3.", "film's_making": "The film is modelled by 8 cubic, periodic and stoichiometric cells of 168 atoms, with no surface and no hydrogen of their own. A learned potential cooled each from a melt, at 10 K/ps from 1,900 to 700 K, at no pressure. r²SCAN relaxed the cells to zero pressure, though a cube keeps a shear stress of about 1 GPa, and aged them: it put a vacancy (neutral, and +2) or a proton at each O, or a hydride beside each metal atom, relaxed, undid that and relaxed again, and kept any form that was over 0.04 eV lower with no O–O or metal–metal bond. A wider search can still find lower ones. A sputtered or ALD film isn't made so, and its structure may differ.", "known_errors": "Against PySCF's r²SCAN with all electrons in 11 small molecules, the gradients at In, Ga and Zn were on average 10 to 12% too small with the usual potentials, and 2 to 4% with semicore ones, which free the next s and p shells. With either they were about 4% too small at O, and 3% too large at H. In four cells of amorphous InGaZnO₄, semicore potentials raised In's by 10%, Ga's by 9% and Zn's by 4%. No value here is corrected for that. In five defects' cells with the usual potentials, a cutoff of 600 eV or four k-points moved an element's in r²SCAN by under 1% on average. No larger cell was tried, and no second code has repeated a film.", "lab_check": "Against seven measured couplings of Zn, Ga and O in crystalline oxides and hydroxides, r²SCAN's median miss was 20%, which misses our bar of 15%, LAK's 20% and HSE06's 18%. r²SCAN's were 20 to 26% too small at three Ga, 43% at the one Zn, and up to 17% too large at three O. With semicore potentials, which we tried afterwards, its median miss was 18%. We found none at In or H, or in a film.", "series": "Quadrupole couplings: added H atoms in amorphous Ga–Zn oxide (Ga:Zn = 2:1)", "cell": {"name": "cell 1, site 127", "atoms_with_no_defect": "Ga48 Zn24 O96", "side_Å": 12.83, "film's_density_g/cm³": 5.08}, "charge": "−1", "hydrogen_is": "H on metal", "atoms_within_4_Å_of_the_defect_or_described_below,_by_their_numbers_in_this_cell,_xyz_in_Å": "H 168: 0.00 0.00 0.00; Ga 32: 0.72 0.51 -1.34; Zn 63: -0.47 1.32 1.12; O 110: 1.45 -2.32 0.22; O 158: -2.12 0.55 1.67; O 86: -1.18 -2.04 -1.50; O 108: 1.46 2.14 -1.15; O 114: -0.50 0.65 -2.71; Ga 31: -0.22 -2.88 -0.15; O 134: 2.35 -0.29 -1.73; O 112: -1.31 2.75 0.06; O 81: 1.13 2.15 1.87; O 151: -1.03 -2.53 1.55; Ga 20: -1.81 -0.65 -2.53; Zn 66: 1.63 -1.81 2.11; O 140: -2.93 0.29 -1.33; O 127: 0.66 -0.42 3.15; Ga 8: -2.28 -1.22 1.99; O 125: 2.93 -0.35 1.87; Ga 21: 2.83 -1.86 -0.90; Ga 30: -2.72 2.14 -0.97; Ga 7: 2.04 0.85 2.90; Ga 1: 2.17 2.97 0.47", "about_this_form": ["This form came from a search for H on metal, which usually isn't the lowest at this charge: in r²SCAN a hydroxyl beside a metal–metal bond is often lower.", "The film doesn't go back once this defect is undone, so its changes include a lasting rearrangement."], "nuclei": [{"nucleus": "²H of atom 168", "is": "an H on metal", "neighbours_(and_how_many_O_each_metal_has)": "Ga at 1.60 Å (3 O), Zn at 1.80 Å (3 O); nearest O at 2.75 and 2.75 Å", "C_Q_MHz": {"r²SCAN": 0.064, "LAK": 0.067, "HSE06": 0.066}, "η": {"r²SCAN": 0.49, "LAK": 0.48, "HSE06": 0.5}}, {"nucleus": "¹⁷O of atom 86", "is": "the most changed O within 4 Å", "neighbours_(and_how_many_O_each_metal_has)": "Ga at 1.84 Å (4 O), Ga at 1.86 Å (4 O), Ga at 2.03 Å (5 O)", "from_the_defect_Å": 2.8, "in_the_perfect_film": "Ga at 1.85 Å (4 O), Ga at 1.90 Å (4 O), Ga at 1.91 Å (4 O)", "moved_from_there_Å": 1.05, "in_the_perfect_film_in_r²SCAN": {"C_Q_MHz": 5.13, "η": 0.2}, "C_Q_MHz": {"r²SCAN": 4.71, "LAK": 4.33, "HSE06": 4.95}, "η": {"r²SCAN": 0.81, "LAK": 0.82, "HSE06": 0.81}}, {"nucleus": "⁷¹Ga of atom 32", "is": "the nearest metal to an H on metal", "neighbours": "O at 1.79, 1.84 and 1.85 Å; H at 1.60 Å; nearest metal Ga at 2.83 Å", "from_the_defect_Å": 1.6, "in_the_perfect_film": "O at 1.79, 1.84, 1.84 and 1.91 Å; nearest metal Ga at 2.77 Å", "moved_from_there_Å": 0.44, "in_the_perfect_film_in_r²SCAN": {"C_Q_MHz": 23.5, "η": 0.52}, "C_Q_MHz": {"r²SCAN": -9.8, "LAK": -9.6, "HSE06": -10.1}, "η": {"r²SCAN": 0.55, "LAK": 0.56, "HSE06": 0.54}}], "other_atoms_within_4_Å": {"columns": "the atom (and its neighbours), its distance from the defect in Å, C_Q in MHz in the perfect film in r²SCAN, the same here in r²SCAN, LAK and HSE06, and η here in r²SCAN", "rows": ["Zn 63 (3 O and 1 H, was 4 O) 1.80 -28.4 -24.1 -24.2 -24.8 0.99", "O 110 (Ga2Zn) 2.75 5.21 5.57 5.21 5.73 0.75", "O 158 (Ga2Zn) 2.75 4.92 4.33 4.06 4.43 0.30", "O 108 (Ga3Zn, was Ga2Zn) 2.83 5.86 3.15 2.97 3.23 0.89", "O 114 (Ga3) 2.83 5.87 6.14 5.80 6.33 0.20", "Ga 31 (4 O) 2.89 -23.0 -26.9 -26.9 -28.2 0.14", "O 134 (Ga3) 2.93 5.63 5.10 4.76 5.29 0.04", "O 112 (Ga2Zn) 3.04 4.52 4.98 4.71 5.11 0.60", "O 81 (Ga2Zn2) 3.07 3.33 3.17 3.02 3.30 0.62", "O 151 (Ga3) 3.14 5.17 5.11 4.84 5.28 0.36", "Ga 20 (4 O) 3.18 -20.0 15.5 15.6 15.9 0.75", "Zn 66 (4 O) 3.22 18.8 17.8 18.2 18.1 0.74", "O 140 (Ga3) 3.23 6.11 5.90 5.45 6.11 0.36", "O 127 (Ga2Zn) 3.24 5.39 5.01 4.73 5.13 0.44", "Ga 8 (4 O) 3.27 16.3 18.3 18.2 18.7 0.66", "O 125 (GaZn2) 3.50 -3.61 3.61 3.40 3.71 0.87", "Ga 21 (4 O) 3.51 14.4 11.9 11.7 12.2 0.45", "Ga 30 (4 O) 3.59 15.7 -12.9 -12.8 -13.3 0.78", "Ga 7 (4 O) 3.65 15.5 -15.2 -15.2 -16.1 0.91", "Ga 1 (5 O) 3.71 -11.0 -13.5 -13.6 -14.0 0.64"]}, "run_times": ["r²SCAN ground state, with core levels and field gradients, in VASP, 2 runs (168 to 169 atoms): 550 to 574 s each on 16 vCPUs (Intel Xeon).", "LAK ground state, with core levels and field gradients, in VASP (169 atoms): 668 s on 16 vCPUs (Intel Xeon).", "HSE06 ground state, with core levels and field gradients, in VASP (169 atoms): 2,798 s on 16 vCPUs (Intel Xeon)."]}